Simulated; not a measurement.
{"formula": "Li2Cu3(SeO3)2(SeO4)2", "space_group": "C2/c", "property": "orbital make-up of the electronic states", "method": {"name": "r²SCAN+U (U = 3 eV on Cu), with Löwdin's projections of the states", "program": "our DFT code", "known_error": "In our tests on eleven compounds of Cr to Ni, VASP's U, which acts on other orbitals than our DFT code's, gave the d states 1 to 9 points more of the valence edge, in one made the lowest empty state another band's, and moved the d states' centre up by up to 0.4 eV and the anion's p down by up to 0.6 in the five where those were compared, while another choice of orbitals often changes a share by 10 to 60% of itself."}, "notes": ["Our DFT code projects the states on free atoms' orbitals, made orthogonal by Löwdin's method, and our own script averages over energy, so counts and shares are approximate.", "A shell's centre is the mean energy of the middle 80% of its filled states, over all its element's atoms, and its marks are the means around their 10% and 90% points. Its count includes its share of the bonds, so a formally empty shell has one too.", "What a shell has below the lowest energy that is counted, as in the 2s bands of N, O and F, is left out, so its count can be short.", "Energies are from the valence-band top, and states are counted down to −12 eV. A shell may have gaps between its marks, so its centre is a mean and needn't be a level. Weight in a distant band can pull a mark far out, and the centre too.", "The U lowers the filled states of the shell that it acts on and raises the empty ones, so these figures depend on its size.", "The shares of the highest filled and the lowest empty state are means over any states that are degenerate with them. Those within 0.3 eV can differ, since a flatter band nearby can outweigh that state.", "The rest of the states lies in shells that aren't named, such as most elements' outer s, or in no orbital, as between the atoms. Most metals' empty p shells aren't projected on, so their neighbours' counts and shares take in part of that weight.", "These states are calculated without spin–orbit coupling, which would split Se 4p.", "The remaining notes are on the crystal's structure and ground state.", "In our tests on ten oxides and oxychlorides of divalent Cu, the gap in r²SCAN with a U missed measured ones by 0.4 eV on average, and was from 1.0 too narrow to 0.4 too wide.", "r²SCAN+U can choose the wrong magnetic order, or give one to a crystal that really has none."], "caution": "The crystal's structure or ground state is in some doubt; see the notes after the results.", "values": {"filled_shells": {"Cu 3d": {"electrons_per_atom": 9.2, "centre_eV": -2.95, "lower_mark_eV": -5.1, "upper_mark_eV": -0.9}, "Se 4p": {"electrons_per_atom": 1.8, "centre_eV": -5.02, "lower_mark_eV": -6.5, "upper_mark_eV": -1.6}, "O 2p": {"electrons_per_atom": 4.9, "centre_eV": -2.6, "lower_mark_eV": -6.3, "upper_mark_eV": -0.4}}, "shares_within_0.3_eV_of_the_valence_band_top_percent": {"O 2p": 75, "Cu 3d": 18, "Se 4p": 3, "the rest": 5}, "shares_within_0.3_eV_of_the_conduction_band_bottom_percent": {"Cu 3d": 66, "O 2p": 24, "Se 4p": 3, "the rest": 7}, "shares_of_the_highest_filled_state_percent": {"O 2p": 67, "Cu 3d": 27, "Se 4p": 1, "the rest": 4}, "shares_of_the_lowest_empty_state_percent": {"Cu 3d": 66, "O 2p": 22, "Se 4p": 4, "the rest": 7}}, "structure": {"cell": {"a": 21.006, "b": 4.994, "c": 14.531, "beta": 129.47}, "sites": [["Li", "8f", 0.1803, 0.0087, 0.3757], ["Cu", "4a", 0, 0, 0], ["Cu", "8f", 0.1137, 0.4968, 0.9678], ["Se", "8f", 0.0826, 0.4757, 0.7075], ["Se", "8f", 0.1853, 0.0285, 0.098], ["O", "8f", 0.0037, 0.3448, 0.3663], ["O", "8f", 0.0821, 0.2798, 0.6141], ["O", "8f", 0.0858, 0.1681, 0.0113], ["O", "8f", 0.0959, 0.2873, 0.8109], ["O", "8f", 0.1579, 0.308, 0.2666], ["O", "8f", 0.1719, 0.172, 0.4917], ["O", "8f", 0.2214, 0.3137, 0.0812]], "relaxed_in": "r²SCAN+U (U = 3 eV on Cu)", "starting_structure": "a calculated one from the Materials Project"}, "ground_state": {"method": "r²SCAN+U", "program": "our DFT code", "energy_above_hull_meV_per_atom": 0, "magnetic_order": "antiferromagnetic"}, "notes_on_the_results": {"notes": ["The remaining notes are on the crystal's structure and ground state.", "The electrons with a U may settle in several states, and this is the lowest that a search found in this cell."]}, "run_times": {"this_property": ["Our DFT code, r²SCAN+U single point with density of states (92 atoms, 3×3×3 k-mesh, 180-point k-mesh for the density of states, spin-polarised): 38 min on 16 vCPUs (AMD EPYC)."]}}